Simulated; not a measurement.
{"formula": "InO", "space_group": "I4/mmm", "property": "point defect", "of": {"defect": "F on O's site"}, "method": {"name": "r²SCAN supercell at one k-point, searched from several starting structures in PBEsol, corrected for its size, and set against HSE06's band edges", "program": "VASP 6.6.1, with our DFT code for the band edges and the permittivity, and pydefect 0.10.1 for the correction", "known_error": "Twenty donors' levels were 0.15 eV from measured ones on average, but the seven deeper than 0.1 eV were 0.4 off and the worst 1.4; formation energies were 0.5 eV off for Schottky and Frenkel pairs, nearly all in halides, and a like calculation of neutral oxygen vacancies was 0.8 eV off."}, "notes": ["Charges from +1 to −1 were calculated, in a supercell of 48 atoms whose images lie 9.6 Å apart. There, at one mean-value k-point, away from Γ, VASP relaxed eight defect structures with PBEsol, and then, with r²SCAN, the best at each charge that the defect held. A relaxation stops, often at its first step in the second functional, once it is predicted to gain under 4 meV more in the first or 8 meV in the second, and that gain is counted. One that runs out of steps may have up to 50 meV left. The size correction (after Kumagai and Oba) uses a static permittivity of 9.4 to 11.8 by axis.", "Only the nearest neighbours are listed, so longer bonds may be left out.", "The remaining notes are on the crystal's structure and ground state.", "The gap of an oxide of Zn, Cd, In or tetravalent Sn in r²SCAN is often half the real one."], "caution": "Some of these results are doubtful; see the notes after them.", "structure": {"cell": {"a": 3.914, "c": 9.507}, "sites": [["In", "4e", 0, 0, 0.1458], ["O", "4d", 0, 0.5, 0.25]], "relaxed_in": "r²SCAN", "starting_structure": "a calculated one from the Alexandria database"}, "values": {"host_band_gap_eV": 1.64, "stable_charges": [1, 0], "transition_levels": [{"charges": "+1/0", "above_valence_band_eV": 1.61, "below_conduction_band_eV": 0.02, "kind": "shallow donor"}], "formation_energy_with_fermi_level_at_valence_band_top_eV": {"+1": -1.35, "0": 0.26}, "formation_energy_with_fermi_level_in_mid_gap_eV": -0.53, "growth_for_these_energies": {"favours_the_defect": "most", "chemical_potentials_from_elements_at_0_K_eV": {"F": -3.82, "O": -3.09}, "in_equilibrium_with": ["elemental In", "solid InOF from the Materials Project"]}}, "ground_state": {"method": "r²SCAN", "program": "our DFT code", "energy_above_hull_meV_per_atom": 0, "magnetic_order": "none"}, "notes_on_the_results": {"notes": ["Aligned by the mean electrostatic potential, HSE06's valence-band top lies 0.35 eV below r²SCAN's, and its conduction-band bottom 0.20 eV above r²SCAN's, whose gap is 1.08 eV with the supercell's settings. Unless it is said below, a deep level stays put while those edges move, so its depth changes by that edge's shift.", "The level (+1/0) is shallow: no deeper state of its electron was found by a search that began in PBEsol, and a hydrogen-like model with a calculated band mass of 0.17 free-electron masses binds it by roughly 0.022 eV.", "At a charge of +1, it has 4 In at 2.33 Å and 4 O at 2.69 Å, where O had 4 In at 2.19 Å and 4 O at 2.77 Å.", "At a charge of −1 the extra electrons spread widely from each of the search's usual starting structures that settled in PBEsol, whose conduction band lies too low. So three distorted starting structures were relaxed again at a k-point where that band lies 1.00 eV higher. The lowest structure that kept those electrons localised was relaxed in r²SCAN at the usual k-point, and kept them there too.", "With the Fermi level at the valence-band top, the formation energy is 3.31 eV at a charge of −1. By these runs that charge is never stable, and in a larger cell the defect may not keep it.", "F₂ and O₂ are taken as no richer than at 1000 K and 1 bar, and all else is at 0 K. With the Fermi level less than 1.35 eV above the valence-band top its energy is below zero, so it would form until it had pushed the Fermi level back."]}, "run_times": {"this_property": ["Our DFT code, r²SCAN single point (4 atoms, 128 k-points): 2 s on 4 vCPUs (AMD EPYC 9R45).", "Our DFT code, HSE06 single point with band energies (4 atoms, 243 k-points, bands at 1 k-point): 8 s on 16 vCPUs (AMD EPYC 9R45).", "Our DFT code, r²SCAN single point with band energies (4 atoms, 243 k-points, bands at 4 k-points): 3 s on 4 vCPUs (Intel Xeon 6975P-C).", "Our DFT code, r²SCAN DFPT Γ-point phonons, permittivity and Born charges with their ground state (4 atoms, 288 k-points, further k-points of its own for the field's response): 31 s on 4 vCPUs (Intel Xeon 6975P-C).", "pydefect, finite-size charge corrections, 8 runs: 2 to 4 s each on 4 vCPUs (AMD EPYC), summing to 25 s.", "Its runs, timed or not, include those on the perfect crystal, and any on an element, but not those behind its hull of competing phases."]}}